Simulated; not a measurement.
{"formula": "Lu(OH)3", "space_group": "R-3", "property": "spin–orbit splittings at the band edges", "method": {"name": "r²SCAN with spin–orbit coupling", "program": "dft", "known_error": "In our tests on 11 semiconductors with no atom heavier than tellurium, r²SCAN's split-off energies were typically 5% under the measured ones (in Carrier and Wei, arXiv:cond-mat/0403409), while its gaps are usually too narrow, and its spin splittings have had only one test against measurement (Sakano et al., arXiv:1205.3005)."}, "notes": ["The bands, and so the gap, were made self-consistent with spin–orbit coupling, with no atom moved.", "The crystal has an inversion, which with time reversal keeps every level twofold, so no band's spins are split.", "r²SCAN puts lutetium's filled 4f level too high, so it may form the valence top here or mix into it, where a real crystal's doesn't.", "The remaining notes are on the crystal's structure and ground state.", "The gap in r²SCAN is typically 20 to 30% too narrow, by our tests."], "values": {"r²SCAN_gap_without_the_coupling_eV": 5.14, "r²SCAN_gap_with_the_coupling_eV": 4.85, "valence_top_at": "Γ", "conduction_bottom_at": "Γ", "valence_spin_splitting_meV": 0, "valence_spin_splitting_coefficient_α_eV_Å": 0, "conduction_spin_splitting_meV": 0, "conduction_spin_splitting_coefficient_α_eV_Å": 0}, "structure": {"cell": {"a": 11.539, "c": 7.124}, "sites": [["Lu", "3a", 0, 0, 0], ["Lu", "9e", 0.5, 0, 0], ["O", "18f", 0.0037, 0.1656, 0.1678], ["O", "18f", 0.0495, 0.2651, 0.601], ["H", "18f", 0.0363, 0.795, 0.9133], ["H", "18f", 0.0907, 0.225, 0.679]], "relaxed_in": "r²SCAN", "starting_structure": "a calculated one from the Alexandria database"}, "ground_state": {"method": "r²SCAN", "program": "dft", "energy_above_hull_meV_per_atom": 0, "magnetic_order": "none"}, "notes_on_the_results": {"notes": ["Without the coupling, neither edge is a threefold level that lies clear of the other bands, so no split-off energy is given."]}, "run_times": {"this_property": ["r²SCAN+SOC single point with band energies (28 atoms, 32 k-points, with a search for the band edges over many further k-points): 12 s on 16 vCPUs (AMD EPYC)."]}}